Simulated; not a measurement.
{"formula": "NaBrO3", "space_group": "P2_13", "property": "relaxed structure and ground state", "method": {"name": "r²SCAN", "program": "VASP 6.6.1", "in_general": "The crystal is relaxed with density functional theory in VASP, a plane-wave PAW code, using r²SCAN, a meta-GGA functional, with spin. DFT starts from a learned potential's guess (PET-MAD or PET-OMat) where that lies near the starting structure, and from the starting structure too where the guess goes far. A few collinear magnetic orders are tried wherever a moment survives, and the relaxation keeps the starting symmetry unless such an order lowers it. All this is at 0 K, for perfectly ordered crystals, without zero-point energy, spin–orbit coupling, a Hubbard U or long-range dispersion forces. VASP gives the energies, forces and stresses, and our own optimiser moves the atoms and the cell, with the stress corrected for the finite cutoff."}, "values": {"volume_Å3_per_atom": 14.77, "density_g_per_cm3": 3.39, "formation_energy_eV_per_atom": -0.622, "cohesive_energy_eV_per_atom": 2.79, "band_gap_eV": 5.14, "least_direct_gap_eV": 5.14, "magnetic_order": "none"}, "structure": {"cell": {"a": 6.66}, "sites": [["Na", "4a", 0.0772, 0.0772, 0.0772], ["Br", "4a", 0.4038, 0.4038, 0.4038], ["O", "12b", 0.0055, 0.2151, 0.4009]], "relaxed_in": "r²SCAN", "starting_structure": "a measured one from the Crystallography Open Database", "before_relaxation": {"space_group": "P2_13", "cell": {"a": 6.707}, "sites": [["Na", "4a", 0.0775, 0.0775, 0.0775], ["Br", "4a", 0.4067, 0.4067, 0.4067], ["O", "12b", 0.0085, 0.2118, 0.4036]]}}, "measured": ["Measured at an unlisted temperature: a = 6.707 Å (Abrahams and Bernstein, Acta Crystallographica B 33, 3601, 1977; COD 2106225). The relaxed volume is 2.1% smaller. In the measured cell, the relaxed fractional coordinates put every atom within 0.04 Å of its measured place."], "notes_on_the_results": {"notes": ["Relaxed NaBrO₃: space group P2_13, 20 atoms in the primitive cell, 14.77 Å³ per atom, 3.39 g/cm³", "Neighbours: Na has 6 O (3 at 2.39 and 3 at 2.48 Å) [NaO₆ octahedron, angles 82 to 106°]. Br has 3 O at 1.67 Å [BrO₃ trigonal pyramid]. O has 1 Br at 1.67 Å and 2 Na at 2.39 and 2.48 Å.", "Formation energy: −0.622 eV per atom, from bcc Na (space group Im-3m), solid Br₂ (space group Cmce) and O₂ molecules.", "Magnetism: no moments survive from a start with parallel spins.", "Band gap (r²SCAN): 5.14 eV, direct, at a point near k = (0.4, 0, 0). Here k is in the reciprocal axes of the conventional cell."]}, "run_times": {"this_calculation": ["VASP, r²SCAN single point, 2 runs (20 atoms): 3.7 min (3×3×3 k-mesh, spin-polarised, light settings) and 4.5 min (5×5×5 k-mesh) on 4 vCPUs (AMD EPYC).", "The learned potential PET-OMat, finite-difference Hessian to precondition DFT's relaxation (20 atoms): 8 s on 4 vCPUs (AMD EPYC).", "VASP, r²SCAN relaxation (20 atoms, 3×3×3 k-mesh, 3 steps): 3.3 min on 16 vCPUs (AMD EPYC).", "VASP, r²SCAN single point with band energies (20 atoms, 32 k-points, bands at 61 k-points): 3.9 min on 16 vCPUs (AMD EPYC).", "Together these used 2.5 vCPU-hours."]}}